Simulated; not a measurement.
{"material": "amorphous Zr₀.₆Hf₀.₄O₁.₂₂N₀.₅₂ on GaN", "family": "amorphous insulators on GaN and silicon carbide", "design": {"channel": "GaN", "host": "Zr", "guest": "Hf", "share": 0.4, "nitrogen": 0.3}, "what": "one cell of amorphous Zr₀.₆Hf₀.₄O₁.₂₂N₀.₅₂", "formula": "Hf15Zr23N20O46", "method": "Quenched from the melt with the learned potential PET-MAD, which also gave the vibrations, and relaxed with its cell in r²SCAN (our DFT code). The gap with vibrations is from one snapshot, so its difference from the gap at rest is noisy. A gap is at Γ. It passes over one filled level for every 20 anions, and up to as many empty ones that are spread over fewer than ten atoms. The optical permittivity is from r²SCAN in VASP.", "check_against_measurements": {"summary": "Barriers for holes were compared with 18 photoemission values from three groups, mostly of simple oxides on GaN. A change of insulator within one group's values was 0.63 eV off, against 1.03 eV for predicting no change, but among the metal oxides alone it was hardly better than predicting no change. Barriers for electrons failed the same check (1.6 eV off, no better than no change), and oxynitrides, the interface's own dipole and the other properties are unchecked.", "properties": {"barrier for holes": {"bar": "missed, with an error in a change of 0.63 eV, where 0.5 was allowed and predicting no change gives 1.03", "least_change_taken_as_resolved": "0.65 eV"}}, "failed": {"barrier for electrons": "an error in a change of 1.63 eV, against a bar of 0.50 and 1.60 for predicting no change"}}, "known_limit": "Against 12 measured cases on GaN and SiC, ten of this method's conduction edges were within about 0.8 eV, as often high as low. MgO's was about 3 eV too low, and that of an oxide of Al and Ti 1.5 eV too high. So a change in the barrier for electrons between insulators was no better than predicting none.", "caveats": ["By our own rule, a cell is partly crystallised if its cations' strongest Bragg peak is over half a perfect crystal's. Glassy ones have 0.15 to 0.4 of it, and some lie between.", "The hybrid's gaps of these glasses can miss those of real films by about 2 eV either way. Silica's is 9.9 eV against a measured 8.9 (Afanas'ev and Stesmans, 2000), and MgO's barriers on GaN are 2.3 eV for holes and 0.1 for electrons, against a measured 1.2 and 2.8 (Supardan and colleagues, 2019)."], "quench_ps": 13.8, "partly_crystallised": false, "density_g_cm3": 7.248, "optical_permittivity_zz": 5.695, "gap_ev": {"r2scan": 3.061, "hse06": 3.881, "dielectric_dependent_pbe0": 4.034, "dielectric_dependent_pbe0_with_vibrations": 3.918}, "cations": {"Hf": {"anions_around": 6.533, "median_bond_angstrom": 2.154}, "Zr": {"anions_around": 6.565, "median_bond_angstrom": 2.156}}, "largest_force_left_ev_angstrom": 0.068, "structure_from_learned_potential": {"lattice_angstrom": [[11.056, 0.0, 0.0], [0.0, 11.056, 0.0], [0.0, 0.0, 11.056]], "sites_fractional": [["N", 0.5995, 0.5022, 0.3806], ["O", 0.3681, 0.6912, 0.9995], ["Zr", 0.3567, 0.0575, 0.6961], ["O", 0.8418, 0.0262, 0.4659], ["Hf", 0.4417, 0.5423, 0.4946], ["Zr", 0.6345, 0.1541, 0.6439], ["O", 0.5521, 0.7672, 0.2785], ["N", 0.2472, 0.138, 0.1307], ["Zr", 0.1808, 0.7271, 0.99], ["O", 0.7338, 0.2437, 0.9131], ["O", 0.4682, 0.2822, 0.2624], ["O", 0.9896, 0.0568, 0.0923], ["Zr", 0.583, 0.4192, 0.2126], ["O", 0.8268, 0.2132, 0.6391], ["O", 0.582, 0.0009, 0.334], ["Zr", 0.7118, 0.687, 0.6455], ["Hf", 0.7478, 0.6131, 0.9911], ["N", 0.393, 0.7195, 0.5655], ["Zr", 0.1686, 0.0373, 0.4819], ["O", 0.5881, 0.7771, 0.7544], ["Zr", 0.8999, 0.8494, 0.4609], ["O", 0.8425, 0.9988, 0.9166], ["Hf", 0.2153, 0.7148, 0.4765], ["Hf", 0.8901, 0.0577, 0.7333], ["O", 0.9767, 0.2905, 0.0952], ["Zr", 0.5994, 0.9211, 0.1534], ["O", 0.0819, 0.8497, 0.487], ["O", 0.0294, 0.105, 0.6102], ["Zr", 0.9807, 0.7559, 0.7801], ["O", 0.0735, 0.5898, 0.8933], ["N", 0.6731, 0.7917, 0.0349], ["Zr", 0.0614, 0.4271, 0.9875], ["O", 0.8298, 0.6606, 0.4825], ["Hf", 0.1896, 0.5436, 0.7415], ["O", 0.1646, 0.3828, 0.8275], ["N", 0.4624, 0.336, 0.0232], ["Zr", 0.2642, 0.963, 0.2268], ["Hf", 0.9444, 0.2353, 0.4858], ["O", 0.8121, 0.8196, 0.3035], ["N", 0.4176, 0.8995, 0.1354], ["O", 0.2292, 0.3695, 0.2986], ["Hf", 0.3214, 0.3028, 0.1463], ["Hf", 0.7375, 0.1058, 0.3409], ["N", 0.8919, 0.2075, 0.2974], ["Hf", 0.3953, 0.7137, 0.1944], ["O", 0.4915, 0.1686, 0.777], ["N", 0.6505, 0.2301, 0.4582], ["Hf", 0.56, 0.2165, 0.9325], ["N", 0.805, 0.7121, 0.8344], ["O", 0.8192, 0.4958, 0.6576], ["N", 0.1088, 0.2066, 0.4081], ["N", 0.0549, 0.3678, 0.5939], ["Zr", 0.352, 0.008, 0.9746], ["Zr", 0.4643, 0.8928, 0.4608], ["O", 0.7333, 0.0605, 0.1567], ["O", 0.2903, 0.9277, 0.5842], ["N", 0.8582, 0.4088, 0.4222], ["O", 0.3106, 0.819, 0.3512], ["O", 0.0149, 0.8062, 0.956], ["Zr", 0.1645, 0.5372, 0.2468], ["N", 0.3351, 0.054, 0.3744], ["O", 0.4081, 0.3572, 0.4928], ["N", 0.2087, 0.908, 0.0262], ["Zr", 0.126, 0.2211, 0.7434], ["Hf", 0.8223, 0.3502, 0.7854], ["N", 0.9599, 0.2028, 0.8406], ["O", 0.054, 0.6396, 0.6508], ["O", 0.2586, 0.521, 0.5688], ["O", 0.025, 0.9347, 0.7672], ["O", 0.4046, 0.9172, 0.8234], ["Zr", 0.7023, 0.6794, 0.3374], ["N", 0.2312, 0.4531, 0.0634], ["Hf", 0.967, 0.5237, 0.5261], ["Hf", 0.215, 0.3397, 0.4917], ["O", 0.0027, 0.5083, 0.1574], ["Hf", 0.693, 0.4095, 0.5228], ["N", 0.2246, 0.0952, 0.8487], ["Zr", 0.4016, 0.7454, 0.7467], ["O", 0.2175, 0.7319, 0.7935], ["O", 0.6525, 0.3339, 0.7026], ["O", 0.6048, 0.537, 0.9317], ["Zr", 0.4257, 0.5142, 0.9665], ["O", 0.4783, 0.5532, 0.1487], ["O", 0.3363, 0.597, 0.3463], ["Zr", 0.0689, 0.1649, 0.2291], ["O", 0.3704, 0.5566, 0.7924], ["O", 0.5439, 0.0553, 0.0059], ["O", 0.0972, 0.9954, 0.3031], ["N", 0.2631, 0.1894, 0.5984], ["Zr", 0.0689, 0.9911, 0.9414], ["O", 0.7467, 0.5556, 0.1829], ["N", 0.5012, 0.0489, 0.5648], ["Hf", 0.7076, 0.8664, 0.8732], ["O", 0.8585, 0.8301, 0.6403], ["O", 0.2046, 0.7029, 0.1724], ["Zr", 0.4543, 0.1844, 0.4272], ["O", 0.7091, 0.0155, 0.734], ["O", 0.5896, 0.5513, 0.6088], ["N", 0.0867, 0.5944, 0.4024], ["Zr", 0.8437, 0.1535, 0.0424], ["O", 0.7228, 0.3145, 0.1522], ["O", 0.864, 0.464, 0.9265], ["Zr", 0.8699, 0.393, 0.2308], ["O", 0.6332, 0.782, 0.4984]]}, "structure_after_r2scan": {"lattice_angstrom": [[11.283, 0.044, 0.326], [0.044, 10.639, 0.034], [0.326, 0.034, 11.063]], "sites_fractional": [["N", 0.6271, 0.513, 0.3779], ["O", 0.3945, 0.6799, 0.9705], ["Zr", 0.3402, 0.0457, 0.688], ["O", 0.8156, 0.0463, 0.5085], ["Hf", 0.4491, 0.5554, 0.4769], ["Zr", 0.6242, 0.132, 0.6302], ["O", 0.5455, 0.7767, 0.2971], ["N", 0.2378, 0.1357, 0.1222], ["Zr", 0.1983, 0.7197, 0.9759], ["O", 0.7428, 0.2395, 0.9188], ["O", 0.4699, 0.271, 0.2464], ["O", 0.9849, 0.0536, 0.1], ["Zr", 0.5822, 0.4167, 0.2283], ["O", 0.8255, 0.2485, 0.664], ["O", 0.5604, 0.026, 0.3284], ["Zr", 0.7012, 0.6822, 0.6681], ["Hf", 0.7279, 0.6029, 0.006], ["N", 0.4037, 0.7346, 0.5554], ["Zr", 0.1576, 0.0408, 0.4783], ["O", 0.5827, 0.7764, 0.7748], ["Zr", 0.8828, 0.8564, 0.4802], ["O", 0.8226, 0.9975, 0.9372], ["Hf", 0.2033, 0.733, 0.5211], ["Hf", 0.8797, 0.0792, 0.7584], ["O", 0.9795, 0.3009, 0.1088], ["Zr", 0.587, 0.946, 0.1554], ["O", 0.0583, 0.8597, 0.4971], ["O", 0.0157, 0.1116, 0.6212], ["Zr", 0.9666, 0.744, 0.8034], ["O", 0.0764, 0.5849, 0.8925], ["N", 0.6378, 0.783, 0.0605], ["Zr", 0.0769, 0.4279, 0.9986], ["O", 0.8791, 0.6751, 0.4137], ["Hf", 0.1847, 0.5242, 0.7339], ["O", 0.1725, 0.3696, 0.8429], ["N", 0.4538, 0.3022, 0.9927], ["Zr", 0.2437, 0.9227, 0.2166], ["Hf", 0.9243, 0.2269, 0.4903], ["O", 0.7824, 0.8916, 0.3196], ["N", 0.4134, 0.9059, 0.1393], ["O", 0.2339, 0.3651, 0.29], ["Hf", 0.3262, 0.295, 0.1375], ["Hf", 0.7378, 0.0881, 0.3429], ["N", 0.8825, 0.2007, 0.3033], ["Hf", 0.4425, 0.7061, 0.1514], ["O", 0.4756, 0.1322, 0.7713], ["N", 0.6439, 0.234, 0.4606], ["Hf", 0.5713, 0.2011, 0.8963], ["N", 0.7926, 0.7194, 0.8646], ["O", 0.8038, 0.513, 0.6559], ["N", 0.0923, 0.2194, 0.4119], ["N", 0.0756, 0.3955, 0.62], ["Zr", 0.3459, 0.018, 0.9666], ["Zr", 0.4372, 0.8936, 0.431], ["O", 0.7167, 0.085, 0.1563], ["O", 0.2537, 0.9181, 0.5886], ["N", 0.8677, 0.411, 0.4371], ["O", 0.2781, 0.8036, 0.3664], ["O", 0.0287, 0.7997, 0.9645], ["Zr", 0.1941, 0.5487, 0.2479], ["N", 0.3224, 0.0439, 0.3676], ["O", 0.4017, 0.3668, 0.4697], ["N", 0.2114, 0.9058, 0.0203], ["Zr", 0.1196, 0.2219, 0.7433], ["Hf", 0.7763, 0.3887, 0.8036], ["N", 0.9784, 0.1801, 0.8721], ["O", 0.0605, 0.6502, 0.6547], ["O", 0.2761, 0.5406, 0.5683], ["O", 0.9953, 0.9296, 0.7767], ["O", 0.3851, 0.9031, 0.8171], ["Zr", 0.7187, 0.7051, 0.3273], ["N", 0.2524, 0.4625, 0.056], ["Hf", 0.9757, 0.54, 0.5255], ["Hf", 0.2093, 0.3527, 0.4849], ["O", 0.0316, 0.5165, 0.1715], ["Hf", 0.692, 0.4113, 0.5213], ["N", 0.2189, 0.0905, 0.8409], ["Zr", 0.409, 0.7301, 0.7437], ["O", 0.2287, 0.7191, 0.7842], ["O", 0.6202, 0.3058, 0.7294], ["O", 0.6362, 0.5016, 0.8787], ["Zr", 0.4398, 0.4879, 0.9376], ["O", 0.5485, 0.5447, 0.095], ["O", 0.3955, 0.571, 0.2916], ["Zr", 0.0686, 0.1658, 0.2306], ["O", 0.3697, 0.5292, 0.7828], ["O", 0.5576, 0.0273, 0.9781], ["O", 0.0914, 0.9941, 0.3055], ["N", 0.2575, 0.1901, 0.5859], ["Zr", 0.0647, 0.9945, 0.9408], ["O", 0.7832, 0.5864, 0.1852], ["N", 0.4881, 0.0368, 0.5534], ["Hf", 0.6879, 0.8794, 0.8967], ["O", 0.8589, 0.7827, 0.6455], ["O", 0.246, 0.7151, 0.1593], ["Zr", 0.4433, 0.1789, 0.4203], ["O", 0.7037, 0.0173, 0.7486], ["O", 0.5758, 0.546, 0.6076], ["N", 0.1196, 0.5793, 0.4156], ["Zr", 0.8482, 0.1661, 0.053], ["O", 0.7345, 0.345, 0.1605], ["O", 0.862, 0.471, 0.9387], ["Zr", 0.8788, 0.4155, 0.2433], ["O", 0.6812, 0.7651, 0.507]]}, "run_times": ["r²SCAN and HSE06 on the channel's crystal in our DFT code (4 atoms): 11 s on 16 vCPUs (Intel Xeon).", "melt, quench and vibrations of the glass with PET-MAD, 6 runs (104 atoms): 1,977 to 2,547 s each on 4 vCPUs (AMD EPYC).", "r²SCAN relaxation of the glass in our DFT code, 6 runs (104 atoms): 116 to 1,051 s each on 16 vCPUs (AMD EPYC, Intel Xeon).", "levels of the glass in our DFT code, once with HSE06 and twice with dielectric-dependent PBE0, 6 runs (104 atoms): 361 to 613 s each on 16 vCPUs (AMD EPYC, Intel Xeon).", "melt and quench of the insulator on the channel with PET-MAD, 10 runs (285 atoms): 1,681 to 1,999 s each on 16 vCPUs (AMD EPYC).", "r²SCAN relaxation of the stack in our DFT code, 10 runs (375 atoms): 446 to 1,885 s each on 16 vCPUs (AMD EPYC, Intel Xeon)."]}